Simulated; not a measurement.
{"series": "Ti adatoms at steps of Ti", "what_changes": "the step", "about": "These values are gathered from the members' own records, and the series may have further members that aren't given here. A pair of members is compared in the methods that have both. The methods disagree on it if two put it in opposite orders, each by more than any stated margin, and it's otherwise too close to tell if one is within that margin. Signs are counted likewise. A percentage is null where the mean size is within the margin. Agreement between methods doesn't show that they're right.", "quantities": [{"quantity": "barrier for hopping along the step's foot, in eV", "methods_and_checks": ["Plane-wave PAW in the DFT code. Sites and paths were searched on a learned potential that was corrected to each member's first method, and were converged in every semilocal one, while any hybrid's values are single points. The steps lie only four to six rows apart, and wider terraces weren't tried. That, the slab's thinness and its k-mesh can each move a small value by a large part of itself. A barrier for hopping is the highest saddle on the lowest route that was found from the adatom's lowest site to a copy of it, less that site's energy. Against 5 measured barriers along steps, r²SCAN+rVV10's median error is 35% (0.27 eV), and against 10 measured Ehrlich–Schwoebel barriers it is 0.15 eV (120% of their mean size), with 0.68 eV the worst. PBEsol's are 39% and 136%, and RPBE's 30% and 98%. Always guessing the median measured value would err by 18% and 0.05 eV (44%), so both miss our marks. It was noticed afterwards that one measured descent probably counts from a trap at the step's brink. Counted so, r²SCAN+rVV10's median error falls to 0.10 eV (85%), which still misses. Real steps have kinks, at which descent can be easier."], "members": [{"member": "a B step (with a triangular microfacet) of Ti(0001)", "note": "Its own record lists a doubt.", "PBEsol": 0.322, "r²SCAN+rVV10": 0.201, "RPBE": 0.156}, {"member": "an A step (with a square microfacet) of Ti(0001)", "note": "Its own record lists a doubt.", "PBEsol": 0.343, "r²SCAN+rVV10": 0.364, "RPBE": 0.327}], "agreement": {"margin": 0.02, "all methods": {"on_each_member's_sign": {"agree": 2, "disagree": 0}, "on_each_pair's_order": {"agree": 1, "disagree": 0}}, "r²SCAN+rVV10 against PBEsol": {"on_each_member's_sign": {"agree": 2, "disagree": 0}, "on_each_pair's_order": {"agree": 1, "disagree": 0}, "mean_difference": -0.05, "mean_absolute_difference_as_percent_of_the_mean_size": 21.4, "mean_absolute_difference_in_changes_between_members_as_percent_of_their_mean_size": 676.2}, "RPBE against PBEsol": {"on_each_member's_sign": {"agree": 2, "disagree": 0}, "on_each_pair's_order": {"agree": 1, "disagree": 0}, "mean_difference": -0.091, "mean_absolute_difference_as_percent_of_the_mean_size": 27.4, "mean_absolute_difference_in_changes_between_members_as_percent_of_their_mean_size": 714.3}}}, {"quantity": "adsorption energy at the step's foot, in eV", "methods_and_checks": ["Plane-wave PAW in the DFT code. Sites and paths were searched on a learned potential that was corrected to each member's first method, and were converged in every semilocal one, while any hybrid's values are single points. The steps lie only four to six rows apart, and wider terraces weren't tried. That, the slab's thinness and its k-mesh can each move a small value by a large part of itself. An adsorption energy is from the clean slab and the free atom, and is negative where the atom binds. Against 26 measured adsorption energies of metal atoms, nearly all on metals, r²SCAN+rVV10's median error is 26% (0.53 eV; always guessing the measured median gives 15%), and it binds too strongly in 21. That misses our mark of 10%."], "members": [{"member": "a B step (with a triangular microfacet) of Ti(0001)", "note": "Its own record lists a doubt.", "PBEsol": -5.799, "r²SCAN+rVV10": -4.808, "RPBE": -4.656}, {"member": "an A step (with a square microfacet) of Ti(0001)", "note": "Its own record lists a doubt.", "PBEsol": -5.47, "r²SCAN+rVV10": -4.556, "RPBE": -4.472}], "agreement": {"margin": 0.02, "all methods": {"on_each_member's_sign": {"agree": 2, "disagree": 0}, "on_each_pair's_order": {"agree": 1, "disagree": 0}}, "r²SCAN+rVV10 against PBEsol": {"on_each_member's_sign": {"agree": 2, "disagree": 0}, "on_each_pair's_order": {"agree": 1, "disagree": 0}, "mean_difference": 0.953, "mean_absolute_difference_as_percent_of_the_mean_size": 16.9, "mean_absolute_difference_in_changes_between_members_as_percent_of_their_mean_size": 23.4}, "RPBE against PBEsol": {"on_each_member's_sign": {"agree": 2, "disagree": 0}, "on_each_pair's_order": {"agree": 1, "disagree": 0}, "mean_difference": 1.07, "mean_absolute_difference_as_percent_of_the_mean_size": 19.0, "mean_absolute_difference_in_changes_between_members_as_percent_of_their_mean_size": 44.1}}}]}